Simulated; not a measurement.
{"formula": "V2W2Cr", "space_group": "C2/m", "property": "relaxed structure and formation energy", "method": {"name": "r²SCAN", "program": "our DFT code", "known_error": "On alloys and other crystals with few anions or none in our tests, it missed measured formation enthalpies by 0.05 eV per atom and volumes by 1.5% on average. Its competing phases and elements may have used any of our builds. Put on one zero, their energies agreed within 0.13 meV per atom in nine of ten, but about one magnetic run in fifty ended in another state."}, "notes": ["A learned potential took the relaxation's first steps, and DFT finished it. No distortion of lower symmetry was looked for, except any that an order of spins or orbitals brings, so the crystal may be unstable against one.", "The values with spin–orbit coupling rest on a further run, with no atom moved. All the others leave it out. In our tests on six compounds, our DFT code and VASP differed by 0.01 eV per atom on average in the coupling's effect on the formation energy.", "The hull is built from a list of measured and predicted phases of these elements, in the same method. Most of those were relaxed by a learned potential and then loosely by DFT, which in a few left the potential's cell as it was.", "In our tests the cohesive energies of 22 transition metals missed by 0.4 eV per atom on average, and a compound carries its elements' errors in proportion.", "The states at the Fermi level are averaged over about 0.1 eV.", "A label such as V1 counts that element's sites, in the structure's order.", "The formation energy is relative to bcc V, bcc W and antiferromagnetic bcc Cr.", "Our list of phases has no other structure of this formula, so none was compared.", "r²SCAN puts the magnetic metals Cr, Fe and Co too low in energy beside many of their compounds, so one that has been made can seem unstable, most of all where that element is among its competing phases. In our tests, the formation energies of CoSb, Co₂P, Zr₂Co, HfCo₂, FeGe, FeSi and Cr₃Si lay about 0.1 to 0.2 eV per atom above measured ones, but those of Pt's alloys with Cr or Fe (CrPt₃, FePt, FePt₃ and Fe₃Pt) lay about as far below."], "values": {"formation_energy_eV_per_atom": -0.004, "energy_above_hull_meV_per_atom": 63, "cohesive_energy_eV_per_atom": 5.76, "band_gap_eV": 0.0, "states_at_fermi_level_per_eV_per_atom": 0.56, "unenhanced_sommerfeld_coefficient_mJ_per_K2_per_mol_of_atoms": 1.31, "density_g_per_cm3": 12.45, "volume_Å3_per_atom": 13.91, "magnetic_order": "none", "formation_energy_with_spin_orbit_eV_per_atom": 0.007, "band_gap_with_spin_orbit_eV": 0.0, "states_at_fermi_level_with_spin_orbit_per_eV_per_atom": 0.57, "dimensions_of_bonding": 3, "is_polar": false, "nearest_neighbours_Å": {"V–Cr": 2.58, "V–W": 2.59, "W–Cr": 2.6}, "neighbours": {"V1": "4 Cr (1 at 2.58, 2 at 3.05 and 1 at 3.07 Å), 7 W (5 at 2.59 to 2.65 and 2 at 3.03 Å) and 3 V (1 at 2.64, 1 at 2.67 and 1 at 3.00 Å)", "V2": "3 Cr (2 at 2.61 and 1 at 2.63 Å), 6 W (3 at 2.62, 1 at 3.00 and 2 at 3.04 Å) and 5 V (2 at 2.67, 2 at 2.99 and 1 at 3.00 Å)", "W1": "3 Cr (2 at 2.60 and 1 at 2.65 Å), 6 V (3 at 2.63 to 2.65 and 3 at 3.00 to 3.03 Å) and 5 W at 2.67 to 3.06 Å", "W2": "7 V (2 at 2.59, 3 at 2.62 and 2 at 3.04 Å), 4 Cr (1 at 2.60, 1 at 3.03 and 2 at 3.04 Å) and 3 W (1 at 2.62, 1 at 2.67 and 1 at 3.06 Å)", "Cr": "7 V (4 at 2.58 to 2.63 and 3 at 3.05 to 3.07 Å) and 7 W (4 at 2.60 to 2.65 and 3 at 3.03 to 3.04 Å)"}, "lowest_mixture_of_other_formulas": [{"formula": "VW", "space_group": "Imma", "share_of_atoms": 0.8, "formation_energy_eV_per_atom": -0.083, "structure_is_from": "OQMD"}, {"formula": "Cr", "share_of_atoms": 0.2}], "energy_above_that_mixture_meV_per_atom": 63}, "structure": {"cell": {"a": 9.12, "b": 4.254, "c": 7.479, "beta": 106.48}, "sites": [["V", "4i", 0.0451, 0, 0.3469], ["V", "4i", 0.1527, 0, 0.0495], ["W", "4i", 0.3455, 0, 0.4475], ["W", "4i", 0.452, 0, 0.1496], ["Cr", "4i", 0.2502, 0, 0.7504]], "relaxed_in": "r²SCAN", "before_relaxation": {"source": "a calculated one from the Alexandria database", "space_group": "C2/m", "cell": {"a": 9.145, "b": 4.295, "c": 7.515, "beta": 106.33}, "sites": [["V", "4i", 0.0454, 0, 0.3471], ["V", "4i", 0.152, 0, 0.0499], ["W", "4i", 0.3456, 0, 0.4481], ["W", "4i", 0.4514, 0, 0.1495], ["Cr", "4i", 0.2501, 0, 0.7509]]}}, "notes_on_the_results": {"notes": ["No lower state came from starting with parallel or opposed spins."]}, "run_times": {"relaxation_and_ground_state": ["The learned potential PET-OMat, first guess at the structure, which DFT may not use (10 atoms): 9 s on 4 vCPUs (AMD EPYC).", "Our DFT code, r²SCAN single point, 2 runs (10 atoms): 16 s (240 k-points, light settings) and 20 s (72 k-points, spin-polarised) on 4 vCPUs (AMD EPYC).", "Our DFT code, r²SCAN single point, 18 runs: from 10 s (10 atoms, 240 k-points, spin-polarised, light settings) to 64 s (20 atoms, 120 k-points, spin-polarised, light settings) on 16 vCPUs (AMD EPYC), summing to 5.7 min.", "Our DFT code, r²SCAN relaxation, 6 runs: from 12 s (10 atoms, 288 k-points, 6 steps) to 1.9 min (20 atoms, 120 k-points, spin-polarised, 8 steps) on 16 vCPUs, summing to 6.0 min.", "Our DFT code, r²SCAN single point, 2 runs (10 atoms, 240 k-points, spin-polarised, light settings): 43 s to 2.0 min each on 16 vCPUs (AMD EPYC).", "Our DFT code, r²SCAN single point with band energies (10 atoms, 384 k-points, bands at 432 k-points): 17 s on 16 vCPUs (AMD EPYC).", "Our DFT code, r²SCAN single point with density of states (10 atoms, 147 k-points, 1,176-point k-mesh for the density of states): 9 s on 16 vCPUs (AMD EPYC).", "Our DFT code, r²SCAN+SOC single point with density of states (10 atoms, 147 k-points, 1,176-point k-mesh for the density of states): 48 s on 16 vCPUs (AMD EPYC).", "Together these used 4.2 vCPU-hours."]}}